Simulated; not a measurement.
{"formula": "CrWF6", "space_group": "R-3", "property": "band gap and magnetic moments under pressure", "method": {"name": "r²SCAN+U (U = 1 eV on Cr and 3 eV on W), from cells of slightly less and more volume with the shape and atoms relaxed, at 0 K", "program": "dft", "known_error": "In our tests of r²SCAN on nine mostly stiff crystals without moments, the gap's dE/d ln V was on average 1.0 eV from the measured one and its dE/dP 7 meV per GPa, though a soft crystal's error per GPa can be many times that, and those tests say nothing of a magnet's slopes."}, "notes": ["The slopes leave out spin–orbit coupling, which can change them.", "The remaining notes are on the crystal's structure and ground state.", "The gap in r²SCAN+U may be too narrow, but a U on Mo or W can also open a gap in a crystal that is really a metal.", "The magnetic orders were compared without spin–orbit coupling, which is strong on W, and can change which is lowest.", "r²SCAN+U can choose the wrong magnetic order, or give one to a crystal that really has none."], "caution": "Some of these results are doubtful; see the notes after them.", "structure": {"cell": {"a": 5.065, "c": 13.953}, "sites": [["Cr", "3a", 0, 0, 0], ["W", "3b", 0, 0, 0.5], ["F", "18f", 0.0159, 0.3715, 0.7463]], "relaxed_in": "r²SCAN+U (U = 1 eV on Cr and 3 eV on W)", "starting_structure": "a calculated one from the Open Quantum Materials Database"}, "values": {"gap_slope_with_pressure_meV_per_GPa": 12.4, "gap_slope_with_log_volume_eV": -0.37, "least_direct_gap_slope_with_log_volume_eV": -0.05, "log_moment_slope_with_log_volume": 0.0, "hydrostatic_bulk_modulus_GPa": 29.8}, "ground_state": {"method": "r²SCAN+U", "program": "dft", "energy_above_hull_meV_per_atom": 0, "band_gap_eV": 2.36, "band_gap_with_spin_orbit_eV": 2.22, "magnetic_order": "ferrimagnetic", "kind_of_order_is_decided_in_this_method": false}, "notes_on_the_results": {"notes": ["With 2% less and more volume (steps of 0.02 in ln V), and the shape and atoms relaxed, in the same magnetic order, the pressure changes by +0.65 and −0.54 GPa, which is a bulk modulus of 29.8 GPa. Each 1% of volume changes a by 0.53% and c by −0.07%.", "The r²SCAN+U gap changes by +7 meV when squeezed and by −8 meV when stretched, so dE/d ln V is −0.37 eV and dE/dP is 12.4 meV per GPa.", "The least direct gap changes by −1 meV when squeezed and by −3 meV when stretched, so its dE/d ln V is −0.05 eV and its dE/dP is 1.8 meV per GPa. The two sides differ, so that slope is rough.", "The integral of the spin density's size, which is 0.73 μB per atom, changes by −0.01% when squeezed and by 0.00% when stretched, so d ln m/d ln V is 0.00.", "A slope of under 1 eV in the volume is within the method's error, so even its sign is unsure.", "The remaining notes are on the crystal's structure and ground state.", "The crystal's relaxation began in space group P-1 with 8 atoms in the primitive cell, and ended within 0.03 Å of the higher symmetry of space group R-3.", "The magnetic order is undecided, since the lowest states are too close to rank with confidence."]}, "run_times": {"this_property": ["r²SCAN+U relaxation in a fixed cell, 9 runs (8 atoms, 448 k-points, spin-polarised): from 18 s (2 steps) to 60 s (4 steps) on 16 vCPUs (Intel Xeon), summing to 6.0 min.", "r²SCAN+U single point with band energies, 3 runs (8 atoms, 448 k-points, bands at 158 k-points, spin-polarised): 16 to 25 s each on 16 vCPUs (Intel Xeon), summing to 64 s.", "Together these used 1.9 vCPU-hours."]}}